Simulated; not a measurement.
{"formula": "KFeMo2O8", "space_group": "P-3m1", "property": "magnetocrystalline anisotropy and orbital moments", "method": {"name": "r²SCAN with spin–orbit coupling, in the projected form, by second variation", "program": "dft", "known_error": "On insulators with first-row d³ or high-spin d⁵ ions in our tests, it missed the measured anisotropy by up to 0.35 meV per magnetic atom. On eight of those in the DFT code, second variation missed by up to 0.13 meV, which was half of that crystal's measured value, and gave the wrong sign for one with a tiny anisotropy. r²SCAN has no unique form for spins that can tilt. On 60 random magnets with small cells, in the DFT code but with older PAW data and coarser k-meshes, the spin–orbit part in its multicollinear form, which we trust less, differed from the projected form's by a median of 21%, and had the other sign for 6. In the projected form, second variation came within 10% of self-consistent runs for 56 of the 58 of those that had both."}, "notes": ["These values belong to the calculated collinear order, which may well not be the real one, and another order would have others.", "The anisotropy is for 0 K, and includes the dipolar energy. We haven't tested the orbital moments against measurements.", "An element's sites are numbered as they come in the structure.", "The remaining notes are on the crystal's structure and ground state.", "In our tests on oxides, the gap in r²SCAN with a U missed measured ones by 0.5 eV on average, and was about as often too wide as too narrow.", "r²SCAN+U can choose the wrong magnetic order, or give one to a crystal that really has none."], "caution": "Some of these results are doubtful; see the notes after them.", "structure": {"cell": {"a": 5.693, "c": 7.061}, "sites": [["K", "1a", 0, 0, 0], ["Fe", "1b", 0, 0, 0.5], ["Mo", "2d", "1/3", "2/3", 0.252], ["O", "2d", "1/3", "2/3", 0.0081], ["O", "6i", 0.162, 0.838, 0.331]], "relaxed_in": "r²SCAN+U (U = 2.5 eV on Fe and 2.7 eV on Mo)", "starting_structure": "a calculated one from the Materials Project"}, "values": {"anisotropy_constant_MJ_per_m3": 0.029, "anisotropy_energy_meV_per_magnetic_atom": 0.035, "easy_axis": "a", "hard_axis": "[−0.08 −0.16 1]", "direction_is_clear_of_the_known_error": false, "orbital_moments_μB": {"spins along a": {"Fe": 0.01}, "spins along [0.50 1 0.08]": {"Fe": 0.01}}}, "ground_state": {"method": "r²SCAN+U", "program": "dft", "energy_above_hull_meV_per_atom": 0, "magnetic_order": "antiferromagnetic"}, "notes_on_the_results": {"notes": ["In the calculated order, spins are opposed in 2/3 of the Fe–Fe pairs at 5.69 Å and in all at 7.06 Å. The real crystal's pattern can be another.", "Spin–orbit coupling is added to the collinear state by second variation. In r²SCAN the spin moments within atomic spheres are Fe ±3.95, O2 ±0.07 μB. This calculation leaves out the U, so its moments and gap differ from the ground state's. Without spin–orbit coupling, and on a rough k-mesh, the gap is about 2.2 eV.", "The easiest direction comes out as a. Spins along [0.50 1 0.08] cost 0.0354 meV per magnetic atom more, and along [−0.08 −0.16 1], the hardest, 0.1571. The barrier between the first two is K = 0.0286 MJ/m³. K is less than semilocal functionals usually miss by in an insulator, so which direction is easier isn't settled. The order has less symmetry than the crystal, and this is for the domain whose spins are reversed by the shortest step along [110] and kept by that along a.", "In meV per magnetic atom, the energy along [0.50 1 0.08] less that along a is made of +0.0050 from spin–orbit coupling in second variation and +0.0304 from the dipolar fields between the atoms (without a sample's shape). Half the change in each element's spin–orbit energy is K +0.0000, Fe −0.0003, Mo +0.0038, O +0.0014. That splits what two elements cause together equally between them, and would add up to the first part if second order were exact.", "Orbital moments are means over a site's atoms, projected on orthogonalised (Löwdin) atomic orbitals, in second variation, and positive where parallel to the atom's spin.", "The dipolar part is summed over the spin density of the run without spin–orbit coupling. It leaves out each atom's field on itself, taking an atom to be all the points that lie nearest to it. With touching spheres as the atoms, it would be +0.0305 meV per magnetic atom, in place of +0.0304.", "In its projected form, r²SCAN sees the spin density only along the direction that is being tested, so a tilt of the spins away from that direction has no exchange field.", "The finest k-mesh has 288 points, with a smearing of 0.05 eV. The directions are compared by their free energies at that smearing. The PAW data and the cutoff, of 594 eV, are the defaults of the DFT code."]}, "run_times": {"this_property": ["r²SCAN single point (24 atoms, 36 k-points, spin-polarised): 69 s on 4 vCPUs (Intel Xeon).", "NumPy and SciPy, dipolar sum over the spin density: 62 s on 4 vCPUs (Intel Xeon).", "r²SCAN single point with force-theorem magnetic anisotropy, continued from the converged state, 2 runs (24 atoms, 36 k-points, spin-polarised): 4.4 min and 11 min (288-point k-mesh for the non-self-consistent bands) on 4 vCPUs (Intel Xeon).", "Together these used 71 vCPU-minutes."]}}